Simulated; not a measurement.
{"material": "amorphous SrTiO₃", "defect": "C in place of O", "method": "These results are calculated by density functional theory, in the hybrid HSE06 unless a key names another functional. The film is modelled by 6 periodic cells, with no surface, which were chosen from 8 for a low energy and a wide gap. First the learned potential PET-MAD-S 1.6 quenched them from the melt at about 60 K/ps, with springs to keep hot anions from pairing. r²SCAN then aged each by keeping whichever of over 100 local disturbances lowered it, and r²SCAN+rVV10 relaxed it to zero stress. Plain r²SCAN then relaxed its atoms once more. Each site is a random O atom of a cell. The film only relaxes about the defect, and isn't melted or annealed with it, so an impurity that was there during growth may be bonded otherwise. Our plane-wave PAW DFT code relaxed each charge at fixed volume and spin, first in r²SCAN (500 eV) from distorted starts and from the neighbouring charges' structures, and then in HSE06 (450 eV) from the best of those, at Γ. Spin–orbit coupling and zero-point motion are left out. Charged cells have Kumagai and Oba's correction, and vertical levels that of Gake et al., both in our own code, with the film's dielectric constants from perturbation theory in r²SCAN, at Γ in one to three of its cells.", "known_error": "In our tests, mostly on vacancies, H and main-group guests in oxides and nitrides, a site's thermodynamic level in HSE06 moved by 0.05 eV in VASP at the same structures (root mean square), by 0.2 in a cell four times as large, and by 0.2 with 60% more starts, which moved a mean of six sites by 0.1. Most hardly moved, and a few by 1 eV or more. Those starts moved HSE06's vertical levels by 0.4 eV, and formation energies in both HSE06 and r²SCAN by 0.2, apart from two sites in Si₃N₄. Where we compared them, HSE06's gaps of such cells lay from about 1.5 eV under measured ones (SiO₂ and AlN) to about 1 over (Nb₂O₅), so whether a level near an edge is in a real film's gap isn't settled.", "check_against_measurements": "In HSE06, eleven vertical levels in amorphous oxides were 0.9 eV from measured absorption, photoemission and detrapping energies (root mean square), which misses our bar of 0.6, though an absorption also has the attraction that these leave out. The error in a change was 1.2 eV, against 2.1 for predicting none. HSE06's thermodynamic levels in two silicate glasses failed against redox potentials in melts: under 80% of pairs were in order, and changes were worse than predicting none. A melt compensates each charge and these cells don't, and the errors follow the defect's charge, by about 1 eV for each unit.", "definitions": "A level is the Fermi level at which two relaxed charges are equal in energy, whatever barrier lies between them. A vertical level keeps the atoms of its first charge, and has no attraction between electron and hole. Each method's edges are its own highest filled and lowest empty levels of the same cell with nothing added. They can be tail states, and they and the film's own traps can lie on the miscoordinated atoms that a fast quench leaves. U is the level at which a charge gains an electron less that at which it loses one. It is given only at sites where every carrier is on or beside the defect, so its mean needn't be the difference of the mean levels. A carrier counts as spread if under about half of it lies in a sphere of 15 atoms' volume. So small a cell can't hold a shallow, hydrogen-like state. A state with no unpaired electron is spin-restricted. Each method has its own state of each charge, which is the lowest that it found, except that one with a spread carrier has to be 0.7 eV lower to count, and one with a carrier trapped elsewhere 0.5 eV. Charges that weren't tried can be lower, as the film itself can trap further carriers. A bond is any contact within 0.45 Å of the covalent radii's sum that no third atom bridges at over 80°. Formation energies have the Fermi level at the method's own valence edge, and exchange atoms with graphite and O₂ molecules. They leave out what the glass itself gained, where undoing the defect shows a gain. An atom's spin or share is that in its Voronoi cell.", "charges_tried": ["+2", "+1", "0", "−1", "−2"], "site": "6 of 6", "place_angstrom": [2.19, 4.71, 5.31], "bonds_of_the_O_that_was_there_in_r2scan": "Ti at 1.77, Sr at 2.44, Sr at 2.50 Å", "the_host_cells_atoms_by_number_of_bonds_in_r2scan": {"O": {"3": 15, "4": 42, "5": 6}, "Sr": {"6": 11, "7": 8, "8": 1, "9": 1}, "Ti": {"4": 4, "5": 14, "6": 3}}, "structure_before_relaxing_made_from_the_r2scan_host": {"lattice_angstrom": [[11.464, -0.147, -0.447], [-0.154, 11.948, -0.421], [-0.447, -0.413, 11.428]], "positions_angstrom": {"O1": [4.31, 3.38, 9.36], "O2": [9.69, 2.87, 1.45], "O3": [8.08, 9.52, 4.26], "O4": [0.43, 6.87, 7.25], "O5": [6.58, 5.36, 3.87], "O6": [7.07, 0.87, 1.46], "O7": [7.52, 3.92, 6.36], "O8": [5.19, -0.93, 2.92], "O9": [7.19, 2.65, 3.82], "O10": [8.88, 6.12, 5.21], "O11": [7.05, 2.69, 9.05], "O12": [3.0, 1.27, 5.42], "O13": [4.78, 1.73, 2.46], "O14": [0.93, 8.01, 1.34], "O15": [8.18, -0.38, 10.66], "O16": [4.66, 0.26, 7.65], "O17": [10.14, 4.43, 7.77], "O18": [1.79, -0.39, 3.72], "O19": [7.83, 6.13, 10.12], "O20": [3.42, 10.36, 5.35], "O21": [0.75, 3.83, 2.87], "O22": [0.67, 9.39, 8.2], "O23": [5.13, 7.46, 9.71], "O24": [3.5, 4.39, 2.93], "O25": [7.54, 9.97, 1.96], "O26": [10.21, 2.98, 10.03], "O27": [7.76, 8.87, 10.9], "O28": [2.24, 0.09, 9.33], "O29": [3.18, 11.22, 0.6], "O30": [6.79, 10.86, 7.37], "O31": [3.06, 5.73, 0.04], "O32": [0.88, 8.82, 4.51], "O33": [1.3, 3.81, 8.76], "O34": [4.83, 3.07, 6.74], "O35": [3.97, 6.83, 6.81], "O36": [10.84, 1.75, 5.72], "O37": [5.46, 8.34, 3.36], "O38": [3.59, 8.27, 0.69], "O39": [1.95, 7.58, 9.74], "O40": [10.67, 0.25, 8.13], "O41": [9.93, 7.79, 8.66], "O42": [2.42, 6.94, 3.24], "O43": [9.62, 3.89, 3.94], "O44": [1.74, 13.85, 0.25], "O45": [6.28, 3.77, 1.0], "O46": [10.16, 11.2, 3.99], "O47": [0.96, -0.41, 6.83], "O48": [0.28, 11.16, 10.4], "O49": [0.02, 6.1, 3.89], "O50": [5.96, 10.94, -0.27], "O51": [9.46, 11.41, 1.33], "O52": [9.42, 10.22, 6.47], "O53": [11.48, 5.94, 9.88], "O54": [5.78, 5.48, 8.02], "O55": [9.65, 5.66, 1.39], "O56": [6.95, 8.0, 7.32], "O57": [5.99, 10.86, 4.99], "O58": [8.29, 12.49, 5.51], "O59": [6.77, 7.04, 0.91], "O60": [4.46, 1.14, -0.2], "O61": [4.41, 9.28, 7.78], "O62": [10.13, 8.52, 2.48], "Sr63": [3.89, 3.49, 0.31], "Sr64": [10.22, 7.59, -0.14], "Sr65": [6.01, 0.56, 9.74], "Sr66": [2.36, 1.96, 3.14], "Sr67": [8.29, 5.99, 7.67], "Sr68": [3.59, 9.28, 10.15], "Sr69": [4.72, 6.38, 1.99], "Sr70": [8.01, 7.13, 2.96], "Sr71": [2.77, 2.01, 7.79], "Sr72": [3.09, 5.48, 8.91], "Sr73": [3.0, 9.61, 2.59], "Sr74": [2.31, 8.43, 6.42], "Sr75": [10.79, 1.31, -0.15], "Sr76": [4.66, 5.04, 5.36], "Sr77": [9.36, 1.48, 3.55], "Sr78": [5.55, 1.36, 5.23], "Sr79": [10.24, 8.23, 5.43], "Sr80": [8.5, 9.7, 8.68], "Sr81": [-0.11, 4.65, 6.13], "Sr82": [9.02, 2.29, 7.72], "Sr83": [8.36, 4.29, -0.25], "Ti84": [6.25, 9.88, 3.34], "Ti85": [-0.22, 4.34, 9.6], "Ti86": [1.97, 5.11, 3.6], "Ti87": [6.66, 7.31, 10.78], "Ti88": [2.22, 7.31, 0.08], "Ti89": [5.35, 7.49, 7.83], "Ti90": [0.61, 7.66, 3.21], "Ti91": [0.2, 7.6, 8.84], "Ti92": [10.5, 12.01, 5.73], "Ti93": [10.42, 4.31, 2.32], "Ti94": [2.57, 0.51, -0.16], "Ti95": [5.1, 0.06, 1.31], "Ti96": [4.94, 10.64, 6.63], "Ti97": [9.34, 10.14, 2.73], "Ti98": [2.25, -0.34, 5.41], "Ti99": [7.82, 10.8, 5.8], "Ti100": [5.7, 3.65, 8.21], "Ti101": [0.48, 11.2, 8.55], "Ti102": [7.86, 11.07, 0.25], "Ti103": [7.96, 4.55, 4.74], "Ti104": [6.44, 2.46, 2.19], "C105": [2.19, 4.71, 5.31]}}, "gap_in_hse06_ev": 4.64, "gap_in_r2scan_ev": 3.29, "levels": [{"charges": "+2/+1", "above_valence_edge_in_hse06_ev": 2.86, "below_conduction_edge_in_hse06_ev": 1.78, "above_valence_edge_in_r2scan_ev": 1.95}, {"charges": "+1/0", "above_valence_edge_in_hse06_ev": 3.28, "below_conduction_edge_in_hse06_ev": 1.36, "above_valence_edge_in_r2scan_ev": 2.54}, {"charges": "0/−1", "above_valence_edge_in_hse06_ev": 3.19, "below_conduction_edge_in_hse06_ev": 1.45, "above_valence_edge_in_r2scan_ev": 2.29}, {"charges": "−1/−2", "above_valence_edge_in_hse06_ev": 3.38, "below_conduction_edge_in_hse06_ev": 1.26, "above_valence_edge_in_r2scan_ev": 2.67}, {"charges": "+1/−1", "above_valence_edge_in_hse06_ev": 3.24, "below_conduction_edge_in_hse06_ev": 1.4, "above_valence_edge_in_r2scan_ev": 2.42}], "vertical_levels": [{"from_charge": "+2", "to_charge": "+1", "above_valence_edge_in_hse06_ev": 4.11, "below_conduction_edge_in_hse06_ev": 0.53}, {"from_charge": "+1", "to_charge": "+2", "above_valence_edge_in_hse06_ev": 1.49, "below_conduction_edge_in_hse06_ev": 3.15}, {"from_charge": "0", "to_charge": "+1", "above_valence_edge_in_hse06_ev": 2.04, "below_conduction_edge_in_hse06_ev": 2.6}, {"from_charge": "−1", "to_charge": "0", "above_valence_edge_in_hse06_ev": 1.77, "below_conduction_edge_in_hse06_ev": 2.87}, {"from_charge": "−1", "to_charge": "−2", "above_valence_edge_in_hse06_ev": 4.42, "below_conduction_edge_in_hse06_ev": 0.22}, {"from_charge": "−2", "to_charge": "−1", "above_valence_edge_in_hse06_ev": 2.19, "below_conduction_edge_in_hse06_ev": 2.45}], "u_by_charge_in_hse06_ev": {"+1": 0.43, "0": -0.1, "−1": 0.2}, "gained_by_the_glass_itself_in_r2scan_ev": 0.18, "states_in_hse06": [{"charge": "+2", "unpaired_electrons": 0, "carriers": "on or beside the defect", "lowest_of_the_charges_tried_at_fermi_levels": "below 2.86 eV", "formation_energy_in_r2scan_ev": 3.83, "correction_included_in_hse06_ev": 0.45, "bonds_of_the_added_C": "O at 1.27, Ti at 2.06, Sr at 2.87 Å", "new_bonds_between_anions": ["O24–C105 at 1.27 Å"], "other_minima": [{"uncorrected_energy_over_this_in_hse06_ev": 0.34, "unpaired_electrons": 0}], "unpaired_electrons_tried_in_either_method": [0, 2], "starts": {"HSE06": 2, "r²SCAN": 13}, "largest_force_ev_per_angstrom": 0.029, "relaxed_positions_of_atoms_that_moved_over_0.15_angstrom": {"O1": [4.23, 3.53, 9.42], "O3": [8.11, 9.71, 4.26], "O4": [0.83, 6.69, 7.42], "O5": [6.76, 5.58, 3.88], "O6": [6.7, 1.34, 1.28], "O7": [7.64, 4.06, 6.26], "O8": [5.28, -0.74, 2.91], "O9": [6.89, 2.79, 3.8], "O10": [9.12, 6.16, 5.23], "O12": [2.82, 1.26, 5.43], "O13": [4.42, 1.84, 2.52], "O14": [0.96, 8.21, 1.37], "O17": [10.38, 4.41, 7.73], "O18": [1.77, -0.55, 3.75], "O21": [0.74, 3.96, 2.74], "O24": [3.36, 4.63, 3.89], "O31": [2.56, 5.64, 1.17], "O32": [0.59, 8.9, 4.78], "O33": [1.45, 3.71, 9.34], "O34": [4.89, 3.0, 6.86], "O35": [4.11, 6.8, 6.72], "O36": [10.93, 1.91, 5.72], "O37": [5.47, 8.51, 3.34], "O38": [3.65, 8.08, 0.74], "O39": [2.0, 7.42, 9.9], "O41": [10.05, 7.7, 8.51], "O42": [2.3, 7.3, 3.45], "O44": [1.55, 13.71, 0.26], "O45": [5.71, 4.14, 1.18], "O46": [10.12, 11.44, 3.92], "O48": [0.19, 11.07, 10.31], "O49": [-0.01, 6.27, 3.61], "O51": [9.29, 11.53, 1.33], "O53": [11.51, 5.9, 10.06], "O58": [8.37, 12.61, 5.58], "O60": [4.3, 1.2, -0.21], "O62": [10.16, 8.7, 2.36], "Sr63": [3.44, 3.54, 0.03], "Sr66": [2.01, 1.79, 3.13], "Sr69": [4.88, 6.38, 2.13], "Sr70": [8.1, 7.31, 2.92], "Sr72": [2.98, 5.53, 8.6], "Sr73": [3.16, 9.66, 2.52], "Sr74": [2.42, 8.35, 6.24], "Sr75": [10.66, 1.28, -0.27], "Sr76": [5.19, 5.02, 5.6], "Sr77": [9.03, 1.57, 3.47], "Sr78": [5.28, 1.33, 5.14], "Sr79": [10.22, 8.29, 5.79], "Sr81": [-0.13, 4.74, 5.99], "Sr83": [8.07, 4.31, -0.11], "Ti86": [1.73, 5.53, 3.06], "Ti88": [2.14, 7.25, 0.32], "Ti90": [0.46, 8.0, 3.29], "Ti91": [0.38, 7.59, 8.87], "Ti92": [10.48, 12.2, 5.7], "Ti93": [10.36, 4.29, 2.18], "Ti94": [2.45, 0.42, -0.18], "Ti95": [5.04, 0.23, 1.28], "Ti97": [9.34, 10.3, 2.75], "Ti100": [5.65, 3.65, 8.36], "Ti102": [7.83, 10.9, 0.19], "Ti103": [8.11, 4.71, 4.7], "Ti104": [5.99, 2.73, 2.23], "C105": [2.49, 4.73, 4.81]}}, {"charge": "+1", "unpaired_electrons": 1, "carriers": "on or beside the defect", "lowest_of_the_charges_tried_at_fermi_levels": "above 2.86 eV and below 3.24 eV", "formation_energy_in_r2scan_ev": 5.78, "correction_included_in_hse06_ev": 0.12, "bonds_of_the_added_C": "O at 1.39, Ti at 1.99, Sr at 2.72 Å", "new_bonds_between_anions": ["O24–C105 at 1.39 Å"], "atoms_with_most_spin": [{"atom": "C105", "spin": 0.67}, {"atom": "O24", "spin": 0.16, "from_the_added_atom_angstrom": 1.4, "bonds": "C at 1.39, Ti at 1.97, Sr at 2.49, Sr at 2.76, Sr at 2.96 Å"}], "other_minima": [{"uncorrected_energy_over_this_in_hse06_ev": 0.06, "unpaired_electrons": 1}], "unpaired_electrons_tried_in_either_method": [1, 3], "starts": {"HSE06": 3, "r²SCAN": 25}, "largest_force_ev_per_angstrom": 0.03, "relaxed_positions_of_atoms_that_moved_over_0.15_angstrom": {"O1": [4.26, 3.52, 9.38], "O2": [9.55, 2.89, 1.39], "O4": [0.8, 6.7, 7.4], "O5": [6.71, 5.5, 3.87], "O6": [6.77, 1.2, 1.27], "O7": [7.64, 3.99, 6.28], "O9": [6.97, 2.73, 3.77], "O10": [9.03, 6.13, 5.22], "O13": [4.52, 1.76, 2.53], "O14": [0.94, 8.16, 1.36], "O17": [10.38, 4.37, 7.72], "O21": [0.66, 3.98, 2.52], "O22": [0.81, 9.32, 8.22], "O24": [3.32, 4.41, 3.78], "O31": [2.61, 5.6, 1.12], "O32": [0.59, 8.88, 4.74], "O33": [1.46, 3.7, 9.33], "O35": [4.11, 6.82, 6.72], "O38": [3.64, 8.07, 0.74], "O39": [2.01, 7.34, 9.89], "O41": [10.05, 7.71, 8.47], "O42": [2.29, 7.26, 3.41], "O44": [1.6, 13.7, 0.31], "O45": [5.79, 4.04, 1.14], "O46": [10.11, 11.35, 3.93], "O49": [-0.01, 6.21, 3.69], "O51": [9.3, 11.51, 1.33], "O53": [11.47, 5.9, 10.03], "O62": [10.14, 8.65, 2.36], "Sr63": [3.48, 3.53, 0.0], "Sr66": [2.13, 1.98, 3.23], "Sr69": [4.85, 6.32, 2.11], "Sr72": [2.97, 5.51, 8.55], "Sr74": [2.4, 8.32, 6.22], "Sr76": [5.0, 5.01, 5.51], "Sr77": [9.12, 1.55, 3.51], "Sr78": [5.36, 1.32, 5.14], "Sr79": [10.21, 8.23, 5.75], "Sr81": [-0.07, 4.68, 5.96], "Sr83": [8.07, 4.33, -0.14], "Ti86": [1.75, 5.42, 3.14], "Ti88": [2.15, 7.2, 0.32], "Ti90": [0.48, 7.92, 3.28], "Ti91": [0.38, 7.57, 8.88], "Ti93": [10.33, 4.3, 2.17], "Ti102": [7.82, 10.94, 0.19], "Ti103": [8.07, 4.64, 4.7], "Ti104": [6.08, 2.63, 2.19], "C105": [2.39, 4.55, 4.81]}}, {"charge": "0", "unpaired_electrons": 0, "carriers": "on or beside the defect", "formation_energy_in_r2scan_ev": 8.32, "bonds_of_the_added_C": "O at 1.35, Ti at 1.81, Sr at 2.47, Sr at 2.54, Sr at 2.91 Å", "new_bonds_between_anions": ["O35–C105 at 1.35 Å"], "other_minima": [{"uncorrected_energy_over_this_in_hse06_ev": 0.35, "unpaired_electrons": 2}], "unpaired_electrons_tried_in_either_method": [0, 2], "starts": {"HSE06": 3, "r²SCAN": 23}, "largest_force_ev_per_angstrom": 0.045, "relaxed_positions_of_atoms_that_moved_over_0.15_angstrom": {"O1": [4.51, 3.46, 9.31], "O2": [9.85, 2.82, 1.56], "O4": [0.33, 7.09, 7.1], "O6": [7.11, 0.67, 1.55], "O7": [7.58, 4.13, 6.55], "O9": [6.86, 2.82, 4.01], "O16": [4.46, -0.29, 7.82], "O17": [10.56, 4.29, 7.88], "O19": [7.84, 5.94, 10.08], "O20": [3.37, 10.2, 5.25], "O21": [0.84, 3.91, 3.07], "O22": [0.98, 9.59, 8.15], "O24": [3.95, 4.36, 3.09], "O26": [10.12, 2.83, 10.12], "O28": [2.18, 0.37, 9.33], "O30": [6.71, 10.51, 7.33], "O31": [3.12, 5.76, 0.22], "O33": [1.56, 3.49, 9.58], "O34": [5.18, 2.66, 6.85], "O35": [2.45, 4.54, 6.82], "O39": [1.87, 7.42, 9.7], "O41": [10.25, 7.86, 8.9], "O42": [2.46, 7.11, 3.33], "O45": [6.11, 4.0, 1.13], "O46": [10.01, 11.28, 3.92], "O53": [11.52, 5.57, 10.36], "O54": [5.36, 5.56, 7.64], "O56": [7.28, 7.8, 7.8], "O58": [8.25, 12.4, 5.65], "O61": [4.46, 8.56, 7.21], "Sr63": [3.75, 3.47, 0.06], "Sr65": [6.0, 0.43, 9.59], "Sr67": [8.85, 5.99, 7.78], "Sr69": [4.71, 6.56, 1.91], "Sr72": [3.07, 5.36, 9.01], "Sr73": [2.97, 9.75, 2.43], "Sr74": [2.46, 7.87, 5.79], "Sr75": [10.79, 1.17, -0.05], "Sr76": [4.82, 4.66, 5.45], "Sr77": [8.92, 1.52, 3.39], "Sr78": [5.43, 1.08, 4.96], "Sr79": [10.24, 8.29, 5.2], "Sr80": [8.67, 9.72, 8.75], "Sr83": [8.34, 4.14, -0.1], "Ti85": [-0.09, 4.12, 9.92], "Ti86": [2.11, 5.21, 3.77], "Ti89": [5.64, 7.34, 7.94], "Ti91": [0.41, 7.95, 8.65], "Ti92": [10.38, 12.07, 5.64], "Ti95": [5.3, 0.28, 1.32], "Ti96": [4.87, 10.33, 6.51], "Ti100": [5.88, 3.61, 8.16], "Ti101": [0.54, 11.39, 8.48], "Ti104": [5.66, 3.51, 2.73], "C105": [2.37, 4.97, 5.54]}}, {"charge": "−1", "unpaired_electrons": 1, "carriers": "on or beside the defect", "lowest_of_the_charges_tried_at_fermi_levels": "above 3.24 eV and below 3.38 eV", "formation_energy_in_r2scan_ev": 10.61, "correction_included_in_hse06_ev": 0.01, "bonds_of_the_added_C": "Ti at 1.90, Sr at 2.60, Sr at 2.64, Sr at 2.98 Å", "atoms_with_most_spin": [{"atom": "C105", "spin": 0.78}], "other_minima": [{"uncorrected_energy_over_this_in_hse06_ev": 0.56, "unpaired_electrons": 1, "carriers": "some trapped elsewhere in the film"}], "unpaired_electrons_tried_in_either_method": [1], "starts": {"HSE06": 2, "r²SCAN": 21}, "largest_force_ev_per_angstrom": 0.022, "relaxed_positions_of_atoms_that_moved_over_0.15_angstrom": {"O1": [4.19, 3.58, 9.19], "O2": [9.88, 2.79, 1.45], "O5": [6.5, 5.25, 3.68], "O6": [7.15, 0.69, 1.56], "O7": [7.74, 3.93, 6.3], "O9": [6.97, 2.8, 3.84], "O10": [8.78, 6.12, 5.07], "O21": [0.91, 3.78, 2.98], "O24": [3.9, 4.31, 3.21], "O26": [10.09, 2.98, 10.11], "O31": [2.94, 5.73, 0.28], "O33": [1.29, 3.65, 9.21], "O34": [5.04, 3.03, 6.7], "O42": [2.52, 6.86, 3.42], "O45": [5.96, 4.04, 1.11], "O46": [10.07, 11.31, 3.94], "O49": [0.13, 5.99, 3.95], "O54": [5.87, 5.51, 7.88], "O55": [9.76, 5.54, 1.41], "Sr63": [3.71, 3.55, -0.08], "Sr66": [2.36, 1.82, 3.04], "Sr71": [2.75, 2.14, 7.64], "Sr72": [2.76, 5.49, 8.5], "Sr73": [3.03, 9.74, 2.49], "Sr76": [4.84, 5.18, 5.51], "Sr77": [8.95, 1.46, 3.28], "Sr78": [5.45, 1.28, 5.11], "Sr81": [-0.29, 4.6, 6.12], "Sr83": [8.29, 4.22, -0.1], "Ti85": [-0.27, 4.31, 9.77], "Ti86": [2.08, 5.02, 3.85], "Ti90": [0.78, 7.53, 3.28], "Ti93": [10.56, 4.21, 2.33], "Ti95": [5.33, 0.32, 1.36], "Ti104": [5.63, 3.54, 2.74], "C105": [2.27, 4.6, 5.69]}}, {"charge": "−2", "unpaired_electrons": 0, "lowest_of_the_charges_tried_at_fermi_levels": "above 3.38 eV", "formation_energy_in_r2scan_ev": 13.28, "correction_included_in_hse06_ev": 0.21, "bonds_of_the_added_C": "Ti at 1.83, Sr at 2.55, Sr at 2.57, Sr at 2.89 Å", "unpaired_electrons_tried_in_either_method": [0, 2], "starts": {"HSE06": 2, "r²SCAN": 11}, "largest_force_ev_per_angstrom": 0.042, "relaxed_positions_of_atoms_that_moved_over_0.15_angstrom": {"O2": [9.91, 2.82, 1.53], "O4": [0.17, 7.11, 7.14], "O5": [6.56, 5.24, 3.65], "O6": [7.12, 0.69, 1.55], "O7": [7.72, 4.03, 6.4], "O9": [6.95, 2.79, 3.92], "O10": [8.75, 6.17, 5.08], "O16": [4.6, 0.12, 7.63], "O17": [10.4, 4.39, 7.9], "O19": [7.88, 5.96, 10.1], "O20": [3.35, 10.23, 5.39], "O21": [0.87, 3.82, 3.22], "O22": [0.86, 9.6, 8.14], "O24": [3.95, 4.35, 3.22], "O26": [10.14, 2.82, 10.09], "O28": [2.21, 0.37, 9.3], "O33": [1.48, 3.62, 9.36], "O34": [5.12, 2.9, 6.75], "O35": [4.84, 7.33, 6.16], "O37": [5.45, 8.42, 3.18], "O38": [3.44, 8.26, 0.62], "O39": [1.81, 7.4, 9.67], "O41": [10.18, 7.88, 8.98], "O42": [2.51, 6.99, 3.41], "O45": [6.01, 4.0, 1.12], "O46": [10.04, 11.3, 3.9], "O47": [0.88, -0.29, 6.77], "O51": [9.51, 11.33, 1.21], "O53": [11.46, 5.58, 10.4], "O54": [5.68, 5.48, 7.89], "O55": [9.67, 5.55, 1.5], "O56": [7.23, 7.96, 7.73], "Sr63": [3.74, 3.48, -0.01], "Sr67": [8.59, 6.0, 7.72], "Sr69": [4.67, 6.51, 1.88], "Sr71": [2.85, 2.15, 7.63], "Sr73": [3.01, 9.73, 2.43], "Sr74": [2.51, 7.89, 5.95], "Sr75": [10.79, 1.16, -0.08], "Sr76": [4.92, 5.08, 5.53], "Sr77": [8.95, 1.49, 3.34], "Sr78": [5.49, 1.18, 5.1], "Sr79": [10.21, 8.3, 5.16], "Sr83": [8.34, 4.18, -0.08], "Ti85": [-0.16, 4.18, 9.87], "Ti86": [2.15, 5.13, 3.97], "Ti87": [6.69, 7.21, 10.64], "Ti88": [2.09, 7.18, 0.06], "Ti89": [5.55, 7.52, 7.76], "Ti91": [0.31, 7.96, 8.68], "Ti92": [10.38, 12.08, 5.64], "Ti93": [10.55, 4.25, 2.42], "Ti95": [5.33, 0.34, 1.38], "Ti96": [4.86, 10.51, 6.64], "Ti101": [0.54, 11.41, 8.47], "Ti104": [5.66, 3.55, 2.77], "C105": [2.39, 5.01, 5.78]}}]}